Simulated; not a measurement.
{"formula": "Ca2Pd3O8", "space_group": "C2/m", "property": "lattice thermal conductivity", "of": {"temperature_K": 600}, "method": {"name": "the phonons' Boltzmann equation with three-phonon, four-phonon and isotope scattering, and wave-like tunnelling between branches, on forces from r²SCAN", "program": "The DFT code, phono3py 4.13 and FourPhonon 1.3, with our own scripts for the force constants", "known_error": "In our test of r²SCAN near 300 K on 44 crystals that are bonded in three dimensions, it lay typically 13% above single crystals' measured values and 50% above polycrystals', and one in ten was off by a factor of 2."}, "notes": ["The crystal is taken as perfectly ordered, and any mixing of its elements on one kind of site, as in a solid solution, would usually lower the conductivity, and greatly if their masses differ widely.", "The conductivity is a mean over directions, for the perfect lattice as it is at 0 K, whether or not that survives to this temperature.", "The force constants were fitted to the forces in 108 randomly displaced supercells, with Born charges found by perturbation theory with r²SCAN.", "The strongest bonds set the cubic forces' share, which says little of a loosely held atom.", "The carriers' medians are weighted by the heat that each mode carries, and that of the free path needn't be the product of the other two. These medians follow whichever modes still carry the heat, so more scattering can raise them.", "Branches are counted from the lowest at each wavevector.", "The phonons' mesh has 630 wavevectors, and a listed mode's share of the heat is that of all its equivalent wavevectors together. The modes nearest Γ also stand for the longer waves that the mesh misses, so their shares, and those of the lowest frequencies, depend on the mesh.", "Tunnelling between branches is in the conductivity, and is left out of the shares of the heat and of the medians.", "An element's sites are numbered in the order in which the structure lists them.", "Wavevectors q are in the reciprocal axes of the conventional cell.", "The remaining notes are on the crystal's structure and ground state.", "In our tests on compounds of Rh, Ir, Pd, Pt or Au with oxygen or a halogen, the gap in r²SCAN was typically 30 to 50% narrower than HSE06's, which may itself be too wide."], "values": {"conductivity_W_per_m_K": 8.3, "conductivity_by_axis_W_per_m_K": {"a": 5.5, "b": 10, "c": 9.8}, "principal_conductivities_W_per_m_K": [5.1, 9.8, 10], "isotopically_pure_conductivity_W_per_m_K": 8.4, "conductivity_in_100_nm_grains_W_per_m_K": 5.7, "conductivity_by_axis_within_one_100_nm_grain_W_per_m_K": {"a": 3.7, "b": 7.0, "c": 6.9}, "frequency_below_which_heat_is_carried_in_100_nm_grains_cm-1": {"50%": 98, "90%": 233}, "percent_of_heat_by_the_lowest_three_branches_in_100_nm_grains": 66, "lattice_thermal_diffusivity_mm2_per_s": 2.8, "isochoric_heat_capacity_MJ_per_m3_K": 3.0, "heat_carriers": {"median_free_path_nm": 30, "median_speed_km_per_s": 3.1, "median_lifetime_ps": 8.0, "percent_of_heat_capacity_that_carries_half_the_heat": 1.2}, "frequency_below_which_heat_is_carried_cm-1": {"50%": 76, "90%": 193}, "percent_of_heat_by_frequency_cm-1": {"0 to 50": 30, "50 to 100": 34, "100 to 150": 17, "150 to 200": 10, "200 to 250": 3, "250 to 300": 2, "over 300": 4}, "percent_of_heat_by_branch": {"1": 19, "2": 31, "3": 26, "4": 5, "5": 5, "6": 2, "7 to 39": 13}, "modes_that_carry_the_most_heat": [{"branch": 3, "at": "q = (0, 1/7, 0)", "equivalent_wavevectors": 2, "frequency_cm-1": 50, "speed_km_per_s": 6.3, "lifetime_ps": 32, "percent_of_heat": 2.7}, {"branch": 2, "at": "q = (0, 1/7, 0)", "equivalent_wavevectors": 2, "frequency_cm-1": 25, "speed_km_per_s": 3.2, "lifetime_ps": 110, "percent_of_heat": 2.3}, {"branch": 2, "at": "q = (1/5, 1/7, 0)", "equivalent_wavevectors": 4, "frequency_cm-1": 33, "speed_km_per_s": 3.3, "lifetime_ps": 60, "percent_of_heat": 2.1}, {"branch": 3, "at": "q = (0, 1/7, 1/9)", "equivalent_wavevectors": 4, "frequency_cm-1": 68, "speed_km_per_s": 6.2, "lifetime_ps": 17, "percent_of_heat": 2.1}, {"branch": 1, "at": "q = (0, 0, 1/9)", "equivalent_wavevectors": 2, "frequency_cm-1": 24, "speed_km_per_s": 3.2, "lifetime_ps": 100, "percent_of_heat": 2.0}, {"branch": 3, "at": "q = (1/5, 0, 0)", "equivalent_wavevectors": 2, "frequency_cm-1": 37, "speed_km_per_s": 5.7, "lifetime_ps": 39, "percent_of_heat": 1.9}, {"branch": 3, "at": "q = (1/5, 1/7, −1/9)", "equivalent_wavevectors": 4, "frequency_cm-1": 68, "speed_km_per_s": 5.9, "lifetime_ps": 15, "percent_of_heat": 1.7}, {"branch": 3, "at": "q = (1/5, 1/7, 0)", "equivalent_wavevectors": 4, "frequency_cm-1": 58, "speed_km_per_s": 5.7, "lifetime_ps": 14, "percent_of_heat": 1.5}], "heat_capacity_weighted_anharmonic_linewidth_percent_of_frequency": 1.5, "cubic_forces_at_classical_thermal_displacements_percent_of_harmonic": 20, "four_phonon_percent_of_heat_carrying_phonons_scattering": 7, "tunnelling_percent_of_conductivity": 4}, "structure": {"cell": {"a": 11.07, "b": 6.129, "c": 5.191, "beta": 109.93}, "sites": [["Ca", "4i", 0.2791, 0, 0.8422], ["Pd", "2a", 0, 0, 0], ["Pd", "4h", 0, 0.2538, 0.5], ["O", "4i", 0.099, 0, 0.4069], ["O", "4i", 0.3964, 0, 0.5549], ["O", "8j", 0.1078, 0.2234, 0.8958]], "relaxed_in": "r²SCAN", "starting_structure": "a calculated one from the Open Quantum Materials Database"}, "ground_state": {"method": "r²SCAN", "program": "dft", "energy_above_hull_meV_per_atom": 5, "magnetic_order": "none"}, "notes_on_the_results": {"notes": ["The direction of the lowest principal value lies 2° from the normal to b and c.", "The conductivity would be 8% higher without four-phonon scattering, and 1% lower in the relaxation-time approximation.", "Our own correction for the longest sound waves, which phono3py's mesh samples poorly, gives 12% of the conductivity.", "The grains' walls are taken to scatter every phonon. The conductivity in grains includes 0.34 W/(m K) of tunnelling, which was calculated again with the walls' scattering added to the modes' widths. The values by axis within one grain include tunnelling.", "Tunnelling isn't calculated again for the mean values without four-phonon scattering and with one isotope of each element, but is held at 0.34 W/(m K).", "By the fitted force constants, the lowest optical mode at Γ is 163 cm⁻¹, with 45% of its kinetic energy on Pd (28% on Pd1 and 17% on Pd2), 44% on O (35% on O2) and 11% on Ca; and the lowest mode of the waves that double the cell, at the zone-boundary point q = (1, 0, 0), is 61 cm⁻¹, moving the atoms mostly along b, with 73% of its kinetic energy on Pd (53% on Pd2 and 20% on Pd1) and 25% on O. A mode can be low because its atoms are heavy, so these shares needn't show which atom is held most loosely.", "A separate calculation of its harmonic spectrum, by frozen waves, found no imaginary mode at its own wavevectors.", "The remaining notes are on the crystal's structure and ground state.", "The crystal lies 5 meV per atom above another structure of this formula, one built by analogy with a form of Ca₂Pt₃O₈, in space group R-3m."]}, "run_times": {"this_property": ["Drawing of randomly displaced supercells: 2 s on 4 vCPUs (Intel Xeon).", "r²SCAN single point, 104 runs: from 5 s (52 atoms, 2×2×2 k-mesh) to 81 s (65 atoms, 3×3×3 k-mesh) on 16 vCPUs, summing to 25 min.", "r²SCAN single point, 8 runs (39 atoms, 12 k-points): 18 to 24 s each on 4 vCPUs (AMD EPYC), summing to 2.8 min.", "r²SCAN DFPT permittivity and Born charges with their ground state (13 atoms, 135 k-points, further k-points of its own for the field's response): 22 s on 16 vCPUs (AMD EPYC).", "phono3py and FourPhonon, phonon Boltzmann transport with three-phonon scattering and randomly sampled four-phonon processes, after a fit of force constants to given forces (13 atoms, 630 three-phonon q-points): 7.3 min on 16 vCPUs (AMD EPYC).", "Together these used 8.9 vCPU-hours."]}}